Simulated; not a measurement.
{"formula": "NaReO4", "space_group": "I4_1/a", "property": "large polarons", "method": {"name": "r²SCAN, by Fröhlich's model and Feynman's solution of it, from the band masses, the Born charges and the vibrations at Γ", "program": "dft", "known_error": "In our tests on six simple semiconductors and halides, the electrons' coupling lay within 20% of the value that follows from measurements in five (listed by Devreese, arXiv:cond-mat/0004497) and was half of it in CuCl (whose measured phonon we took from memory), and holes, edges of d or f bands and compounds of Pb, Bi or Po weren't tested."}, "notes": ["Spin–orbit coupling is left out. Where an edge is made of the levels of Re, other than s levels, it can change that carrier's mass severalfold, and the other values change with the mass.", "Masses are in electron masses, at the polar phonons' energy from each band edge, and α is the Fröhlich coupling. The model leaves out short-range forces, which can trap a carrier whatever its α.", "The remaining notes are on the crystal's structure and ground state.", "The gap in r²SCAN is typically 20 to 30% too narrow, by our tests."], "caution": "Some of these results are doubtful; see the notes after them.", "structure": {"origin_choice": 2, "cell": {"a": 5.345, "c": 11.575}, "sites": [["Na", "4a", 0, 0.25, 0.125], ["Re", "4b", 0, 0.25, 0.625], ["O", "16f", 0.1351, 0.0188, 0.7094]], "relaxed_in": "r²SCAN", "starting_structure": "a calculated one from the Materials Project"}, "values": {"electron_frohlich_coupling": 7.02, "electron_polaron_binding_meV": null, "electron_polaron_mass_m_e": null, "hole_frohlich_coupling": 7.7, "hole_polaron_binding_meV": null, "hole_polaron_mass_m_e": null, "mean_longitudinal_polar_phonon_meV": 38}, "ground_state": {"method": "r²SCAN", "program": "dft", "energy_above_hull_meV_per_atom": 0, "magnetic_order": "none"}, "notes_on_the_results": {"notes": ["ε∞ is 2.93 and ε₀ is 7.10, and 1/ε∞ − 1/ε₀, as a mean over directions, is 0.200. The longitudinal polar modes that screen most lie between 21 and 120 meV. One mean stands for them only roughly.", "Electrons, at Γ: the conductivity mass is 3.0, and α uses ⟨√m⟩² = 3.2. Summed over the polar modes, α is 7.02, and with a mean phonon of 39 meV the length √(ħ/2mω) is 5.6 Å. The polaron is bound by 314 meV, and its mass is 72. The polaron's binding and mass count as no value, since so strongly coupled a carrier may well trap itself and hop, which a large polaron's model doesn't describe.", "Holes, at Γ: the conductivity mass is 3.7, and α uses ⟨√m⟩² = 3.8, over 2 bands. Summed over the polar modes, α is 7.70, and with a mean phonon of 38 meV the length √(ħ/2mω) is 5.1 Å. The polaron is bound by 353 meV, and its mass is 130. The bands' mixing, which is left out, would make the polaron heavier. By direction and band, the masses run from about 1.5 to 8.0 or more, so one mass stands for them only roughly. The polaron's binding and mass count as no value, since so strongly coupled a carrier may well trap itself and hop, which a large polaron's model doesn't describe."]}, "run_times": {"this_property": ["r²SCAN DFPT Γ-point phonons, permittivity and Born charges with their ground state (12 atoms, 75 k-points, further k-points of its own for the field's response): 34 s on 4 vCPUs (Intel Xeon 6975P-C).", "r²SCAN single point with band energies (12 atoms, 75 k-points, bands at 49 k-points): 10 s on 4 vCPUs (AMD EPYC).", "Together these used 2.9 vCPU-minutes."]}}